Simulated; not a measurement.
{"formula": "AgRhS2", "space_group": "R-3m", "property": "band gap under pressure", "method": {"name": "r²SCAN, from cells of slightly less and more volume with the shape and atoms relaxed, at 0 K", "program": "dft", "known_error": "In our tests of r²SCAN on nine mostly stiff crystals without moments, the gap's dE/d ln V was on average 1.0 eV from the measured one and its dE/dP 7 meV per GPa, though a soft crystal's error per GPa can be many times that."}, "notes": ["The remaining notes are on the crystal's structure and ground state.", "r²SCAN puts Cu's and Ag's filled d levels too high, so such a compound's gap is typically 0.6 to 1.1 eV too narrow, and can close."], "caution": "Some of these results are doubtful; see the notes after them.", "structure": {"cell": {"a": 3.534, "c": 21.439}, "sites": [["Ag", "3a", 0, 0, 0], ["Rh", "3b", 0, 0, 0.5], ["S", "6c", 0, 0, 0.1107]], "relaxed_in": "r²SCAN", "starting_structure": "a calculated one from the Open Quantum Materials Database"}, "values": {"gap_slope_with_pressure_meV_per_GPa": 3.2, "gap_slope_with_log_volume_eV": -0.3, "least_direct_gap_slope_with_log_volume_eV": 0.29, "hydrostatic_bulk_modulus_GPa": 94.0}, "ground_state": {"method": "r²SCAN", "program": "dft", "energy_above_hull_meV_per_atom": 0, "band_gap_eV": 0.91, "magnetic_order": "none"}, "notes_on_the_results": {"notes": ["With 2% less and more volume (steps of 0.02 in ln V), and the shape and atoms relaxed, the pressure changes by +1.96 and −1.80 GPa, which is a bulk modulus of 94.0 GPa. Each 1% of volume changes a by 0.43% and c by 0.13%.", "The r²SCAN gap changes by +6 meV when squeezed and by −6 meV when stretched, so dE/d ln V is −0.30 eV and dE/dP is 3.2 meV per GPa.", "The least direct gap changes by −6 meV when squeezed and by +5 meV when stretched, so its dE/d ln V is 0.29 eV and its dE/dP is −3.1 meV per GPa.", "A slope of under 1 eV in the volume is within the method's error, so even its sign is unsure."]}, "run_times": {"this_property": ["r²SCAN relaxation in a fixed cell, 5 runs (4 atoms, 578 k-points): from 8 s (1 step) to 10 s (3 steps) on 4 vCPUs (AMD EPYC), summing to 44 s.", "r²SCAN single point with band energies, 3 runs (4 atoms, 196 k-points, bands at 40 k-points): 7 s each on 4 vCPUs (AMD EPYC), summing to 21 s.", "Together these used 4.3 vCPU-minutes."]}}